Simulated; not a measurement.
{"formula": "CsRbHfF6", "space_group": "P-31c", "property": "orbital make-up of the electronic states", "method": {"name": "r²SCAN, with Löwdin's projections of the states", "program": "our DFT code", "known_error": "In our tests on 61 crystals, our DFT code and VASP agreed within 0.05 eV on a centre and 1 point on a share nine times in ten, but another choice of orbitals often changes a share by 10 to 60% of itself, and typically moves a centre by 0.1 eV, or by 0.3 for an early metal's d and 0.7 for a metal's p."}, "notes": ["Our DFT code projects the states on free atoms' orbitals, made orthogonal by Löwdin's method, and our own script averages over energy, so counts and shares are approximate.", "A shell's centre is the mean energy of the middle 80% of its filled states, over all its element's atoms, and its marks are the means around their 10% and 90% points. Its count includes its share of the bonds, so a formally empty shell has one too.", "What a shell has below the lowest energy that is counted, as in the 2s bands of N, O and F, is left out, so its count can be short.", "Energies are from the valence-band top, and states are counted down to −12 eV, or −17 for Cs 5p and Rb 4p. A shell may have gaps between its marks, so its centre is a mean and needn't be a level. Weight in a distant band can pull a mark far out, and the centre too.", "The shares of the highest filled and the lowest empty state are means over any states that are degenerate with them. Those within 0.3 eV can differ, since a flatter band nearby can outweigh that state.", "The empty d shell of Cs isn't projected on, so the other atoms' shares take in part of that weight.", "These states are calculated without spin–orbit coupling, which would split Cs 5p, Hf 5d and Rb 4p.", "The remaining notes are on the crystal's structure and ground state.", "The gap of a halide in r²SCAN is typically 25 to 35% too narrow, by our tests."], "caution": "Some of these results are doubtful; see the notes after them.", "structure": {"cell": {"a": 6.755, "c": 10.501}, "sites": [["Cs", "2b", 0, 0, 0], ["Rb", "2c", "1/3", "2/3", 0.25], ["Hf", "2d", "2/3", "1/3", 0.25], ["F", "12i", 0.0852, 0.4222, 0.6432]], "relaxed_in": "r²SCAN", "starting_structure": "a calculated one from the Alexandria database"}, "values": {"filled_shells": {"Cs 5p": {"electrons_per_atom": 6.0, "centre_eV": -3.93, "lower_mark_eV": -4.0, "upper_mark_eV": -2.8}, "Rb 4p": {"electrons_per_atom": 6.0, "centre_eV": -6.42, "lower_mark_eV": -6.5, "upper_mark_eV": -6.3}, "Hf 5d": {"electrons_per_atom": 1.5, "centre_eV": -1.76, "lower_mark_eV": -2.3, "upper_mark_eV": -1.5}, "F 2p": {"electrons_per_atom": 5.6, "centre_eV": -0.84, "lower_mark_eV": -2.1, "upper_mark_eV": -0.1}}, "shares_within_0.3_eV_of_the_valence_band_top_percent": {"F 2p": 98, "the rest": 2}, "shares_within_0.3_eV_of_the_conduction_band_bottom_percent": {"Hf 5d": 1, "F 2p": 1, "the rest": 98}, "shares_of_the_highest_filled_state_percent": {"F 2p": 97, "the rest": 3}, "shares_of_the_lowest_empty_state_percent": {"Hf 5d": 1, "the rest": 99}}, "ground_state": {"method": "r²SCAN", "program": "our DFT code", "energy_above_hull_meV_per_atom": 41, "magnetic_order": "none"}, "notes_on_the_results": {"notes": ["The highest energy at which Cs 5p holds most of the states is −3.83 eV, and the next band begins 1.55 eV above that. The highest energy at which Rb 4p holds most of the states is −6.38 eV, and the next band begins 2.30 eV above that.", "The rest of the states lies in shells that aren't named, such as most elements' outer s, or in no orbital, as between the atoms. At the conduction-band bottom it is so large that the named shells are a poor description. Most metals' empty p shells aren't projected on, so their neighbours' counts and shares take in part of that weight."]}, "run_times": {"this_property": ["Our DFT code, r²SCAN single point with density of states (18 atoms, 75 k-points, 600-point k-mesh for the density of states): 35 s on 16 vCPUs (Intel Xeon)."]}}